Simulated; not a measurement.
{"formula": "Ca2IrZn", "space_group": "R3m", "property": "Mössbauer parameters", "of": {"nucleus": "193Ir"}, "method": {"name": "r²SCAN+rVV10", "program": "dft", "known_error": "These runs use's own PAW data, which differ from the ground state's."}, "notes": ["Spin–orbit coupling is left out, which can move the gradients at and beside Ir. In our tests it moved some heavy elements' by next to nothing, and Bi's in Bi₂Se₃ by over half."], "structure": {"cell": {"a": 4.256, "c": 21.052}, "sites": [["Ca", "3a", 0, 0, 0], ["Ca", "3a", 0, 0, 0.1709], ["Ir", "3a", 0, 0, 0.4184], ["Zn", "3a", 0, 0, 0.7523]], "relaxed_in": "r²SCAN+rVV10", "starting_structure": "a calculated one from the Alexandria database"}, "values": {"sites": {"Ir": {"isomer_shift_mm_per_s": 1.53, "quadrupole_splitting_mm_per_s": 1.78, "Vzz_1e21_V_per_m2": 11.5, "asymmetry": 0, "Vzz_axis": "along c"}}}, "ground_state": {"method": "r²SCAN+rVV10", "program": "dft", "energy_above_hull_meV_per_atom": 72, "magnetic_order": "none"}, "notes_on_the_results": {"notes": ["The parameters are for atoms at rest. Velocities are for the γ ray of 73 keV. The splitting has the sign of eQVzz, for the ground level's tabulated quadrupole moment Q of +751 mb (Stone, IAEA, INDC(NDS)-0833, 2021).", "By Löwdin's projections in the DFT code, Ir's d orbitals hold 8.54 electrons, and dxy + dx²−y² − (dxz + dyz)/2 − dz² is −0.08, with z along the axis of Vzz. These counts move charge from anions to cations, so they compare only between sites with like neighbours, and to about 0.03 electron. A positive imbalance makes Vzz more positive, but uneven p orbitals, which aren't counted, often outweigh it.", "The isomer shift is against Ir metal, from the density at the nucleus by a straight line that is fitted to the measured shifts of 7 sites. So few sites make the known error itself unsure, and five of them are complex ions, which we calculated in salts of our own choice."]}, "run_times": {"this_property": ["r²SCAN+rVV10 single point with electric field gradients (4 atoms, 8,788 k-points): 2.6 min on 4 vCPUs (Intel Xeon).", "r²SCAN+rVV10 single point with electric field gradients on a coarser k-mesh as a check (4 atoms, 4,000 k-points): 43 s on 4 vCPUs (Intel Xeon).", "r²SCAN+rVV10 single point (4 atoms, 2,048 k-points): 53 s on 4 vCPUs (Intel Xeon).", "Together these used 17 vCPU-minutes."]}}